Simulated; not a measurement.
{"formula": "C11H18N2O3S2", "space_group": "P-1", "property": "effective masses", "method": {"name": "r²SCAN+rVV10 without spin–orbit coupling or phonons, as the bare bands' conductivity masses, averaged over each edge's carriers at 300 K", "program": "The DFT code and BoltzTraP2 26.3.1"}, "notes": ["A carrier's mass is the harmonic mean over directions.", "The distance to the next band is the least at one k-point, among the states within 0.1 eV of the edge.", "A density-of-states mass gives the effective density of states at 300 K, and can lie under the conductivity mass where a band isn't parabolic.", "Values are capped at 50 mₑ. A heavier mass is only rough, and the interpolation's noise can make it far too light.", "Coordinates of k are in the reciprocal axes of the conventional cell.", "The remaining notes are on the crystal's structure and ground state.", "In a crystal of molecules, the gap in r²SCAN+rVV10 was typically 35 to 45% narrower than by G₀W₀ in our tests."], "caution": "Some of these results are doubtful; see the notes after them.", "values": {"electron_mass_mₑ": 2.6, "electron_masses_by_direction_mₑ": {"at 2° from a": 1.3, "at 4° from the normal to the ac plane": 2.8, "normal to the ab plane": "over 50"}, "electron_density_of_states_mass_mₑ": 3.4, "effective_density_of_conduction_states_at_300_K_per_cm3": 1.5e+20, "conduction_bottom_at": "zone-boundary point k = (0, 0.5, −0.5)", "distance_to_the_next_conduction_band_eV": 0.14, "hole_mass_mₑ": 32, "hole_masses_by_direction_mₑ": {"at 13° from [110]": 14, "at 15° from [1−10]": "over 50", "at 2° from the normal to the ab plane": "over 50"}, "hole_density_of_states_mass_mₑ": 11, "effective_density_of_valence_states_at_300_K_per_cm3": 9.6e+20, "valence_top_at": "zone-boundary point k = (0, 0.5, 0)", "distance_to_the_next_valence_band_eV": 0.05}, "structure": {"cell": {"a": 7.904, "b": 8.159, "c": 11.186, "alpha": 88.56, "beta": 71.46, "gamma": 73.28}, "sites": [["C", "2i", 0.0485, 0.395, 0.3224], ["C", "2i", 0.0672, 0.3271, 0.1926], ["C", "2i", 0.1018, 0.579, 0.8479], ["C", "2i", 0.1539, 0.8968, 0.5974], ["C", "2i", 0.2253, 0.1574, 0.5748], ["C", "2i", 0.237, 0.7023, 0.5738], ["C", "2i", 0.2662, 0.6516, 0.7958], ["C", "2i", 0.3331, 0.1918, 0.9601], ["C", "2i", 0.3622, 0.623, 0.6535], ["C", "2i", 0.3644, 0.7445, 0.1283], ["C", "2i", 0.4548, 0.9412, 0.2438], ["H", "2i", 0.08, 0.19, 0.1921], ["H", "2i", 0.058, 0.5964, 0.9505], ["H", "2i", 0.1095, 0.5625, 0.4937], ["H", "2i", 0.1421, 0.4409, 0.8226], ["H", "2i", 0.1418, 0.1992, 0.5127], ["H", "2i", 0.1421, 0.2059, 0.672], ["H", "2i", 0.2194, 0.789, 0.8248], ["H", "2i", 0.2254, 0.8352, 0.1667], ["H", "2i", 0.3259, 0.6826, 0.4747], ["H", "2i", 0.3515, 0.1968, 0.5434], ["H", "2i", 0.3835, 0.7039, 0.0318], ["H", "2i", 0.3268, 0.9274, 0.311], ["H", "2i", 0.3706, 0.593, 0.8413], ["H", "2i", 0.4151, 0.4852, 0.6258], ["H", "2i", 0.3732, 0.6334, 0.1853], ["H", "2i", 0.4337, 0.0751, 0.2208], ["H", "2i", 0.4317, 0.0931, 0.7164], ["H", "2i", 0.4825, 0.673, 0.6273], ["O", "2i", 0.0105, 0.0262, 0.3653], ["O", "2i", 0.1594, 0.4668, 0.3383], ["O", "2i", 0.2897, 0.972, 0.5665], ["N", "2i", 0.0974, 0.6175, 0.579], ["N", "2i", 0.4979, 0.1702, 0.8691], ["S", "2i", 0.1829, 0.0867, 0.9534], ["S", "2i", 0.2888, 0.3442, 0.0856]], "relaxed_in": "r²SCAN+rVV10", "starting_structure": "a measured one from the Crystallography Open Database"}, "ground_state": {"method": "r²SCAN+rVV10", "program": "dft", "energy_above_hull_meV_per_atom": 167, "magnetic_order": "none"}, "notes_on_the_results": {"notes": ["Electrons, whose edge lies at the zone-boundary point k = (0, 0.5, −0.5): 1.26 mₑ at 2° from a, 2.77 at 4° from the normal to the ac plane and 230 normal to the ab plane, with a harmonic mean of 2.59. Their density-of-states mass, with all bands and valleys, is 3.35 mₑ. At the edge's own wavevector, the next band lies 0.24 eV higher. Among the states within 0.1 eV of the edge, that vertical distance falls to about 0.14 eV.", "The valence band comes within 0.02 eV of its top at the zone-boundary point k = (0, 0.5, −0.5) too.", "Holes, whose edge lies at the zone-boundary point k = (0, 0.5, 0): 13.5 mₑ at 13° from [110], 55 at 15° from [1−10] and 410 at 2° from the normal to the ab plane, with a harmonic mean of 31.7. Their band comes within 0.02 eV of that edge at the zone-boundary point k = (0, 0.5, −0.5), where the gap counts as direct. Their density-of-states mass, with all bands and valleys, is 11.3 mₑ. At the edge's own wavevector, the next band lies 0.12 eV lower. Among the states within 0.1 eV of the edge, that vertical distance falls to about 0.05 eV.", "The remaining notes are on the crystal's structure and ground state.", "Its volume ends 5% smaller than in the measured structure from which it began. The calculation leaves out thermal and zero-point expansion."], "on_the_method": {"known_error": "We have no test on crystals of molecules or on bands as narrow as its holes', whose masses depend strongly on the functional, and whose real carriers often hop as small polarons."}}, "run_times": {"this_property": ["r²SCAN+rVV10 single point with band energies, 5 runs (72 atoms, 18 k-points): from 29 s (bands at 46 k-points) to 81 s (bands at 279 k-points) on 16 vCPUs (Intel Xeon), summing to 4.6 min.", "BoltzTraP2, band interpolation and Boltzmann transport (72 atoms, 6 bands, 469 irreducible k-points): 5 s on 4 vCPUs (AMD EPYC).", "Together these used 74 vCPU-minutes."]}}